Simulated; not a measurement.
{"formula": "Ba2ZnMoN4", "space_group": "Pmmn", "property": "effective masses", "method": {"name": "r²SCAN without spin–orbit coupling or phonons, as the bare bands' conductivity masses, averaged over each edge's carriers at 300 K", "program": "The DFT code and BoltzTraP2 26.3.1", "known_error": "In our tests against HSE06 with spin–orbit coupling, r²SCAN's mean masses were 8% off for the electrons of 12 semiconductors and 13% off for the holes of nine, which were mostly too light."}, "notes": ["A carrier's mass is the harmonic mean over directions.", "The distance to the next band is the least at one k-point, among the states within 0.1 eV of the edge.", "Coordinates of k are in the reciprocal axes of the conventional cell.", "The remaining notes are on the crystal's structure and ground state.", "The gap in r²SCAN is typically 20 to 30% too narrow, by our tests."], "structure": {"origin_choice": 2, "cell": {"a": 6, "b": 7.089, "c": 6.535}, "sites": [["Ba", "4e", 0.25, 0.5018, 0.2431], ["Zn", "2a", 0.25, 0.25, 0.6925], ["Mo", "2b", 0.25, 0.75, 0.6832], ["N", "4e", 0.25, 0.5206, 0.8311], ["N", "4f", 0.5054, 0.25, 0.4866]], "relaxed_in": "r²SCAN", "starting_structure": "a calculated one from the Alexandria database"}, "values": {"electron_mass_mₑ": 0.76, "electron_masses_by_direction_mₑ": {"along b": 0.44, "along a": 0.73, "along c": 3.6}, "electron_density_of_states_mass_mₑ": 1.2, "effective_density_of_conduction_states_at_300_K_per_cm3": 3.2e+19, "conduction_bottom_at": "zone-boundary point k = (0, 0, 0.5)", "distance_to_the_next_conduction_band_eV": 0.83, "hole_mass_mₑ": 2.7, "hole_masses_by_direction_mₑ": {"along c": 1.8, "along b": 2.9, "along a": 4.6}, "hole_density_of_states_mass_mₑ": 4.1, "effective_density_of_valence_states_at_300_K_per_cm3": 2.1e+20, "valence_top_at": "near k = (0.16, 0, 0.5)", "distance_to_the_next_valence_band_eV": 0.15}, "ground_state": {"method": "r²SCAN", "program": "dft", "energy_above_hull_meV_per_atom": 23, "magnetic_order": "none"}, "notes_on_the_results": {"notes": ["The valence band comes within 0.02 eV of its top at the zone-boundary point k = (0, 0, 0.5) too."]}, "run_times": {"this_property": ["r²SCAN single point with band energies, 2 runs (16 atoms, 36 k-points): 9 s (bands at 2 k-points) and 16 s (bands at 45 k-points) on 4 vCPUs (AMD EPYC).", "r²SCAN single point with band energies, 5 runs (16 atoms, 36 k-points): from 8 s (bands at 87 k-points) to 19 s (bands at 320 k-points) on 16 vCPUs (AMD EPYC), summing to 69 s.", "BoltzTraP2, band interpolation and Boltzmann transport (16 atoms, 5 bands, 605 irreducible k-points): 24 s on 4 vCPUs (AMD EPYC).", "Together these used 22 vCPU-minutes."]}}